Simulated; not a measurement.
{"formula": "RbTlS", "space_group": "Pnma", "property": "orbital make-up of the electronic states", "method": {"name": "r²SCAN+rVV10, with Löwdin's projections of the states", "program": "our DFT code", "known_error": "In our tests on 61 crystals, our DFT code and VASP agreed within 0.05 eV on a centre and 1 point on a share nine times in ten, but another choice of orbitals often changes a share by 10 to 60% of itself, and typically moves a centre by 0.1 eV, or by 0.3 for an early metal's d and 0.7 for a metal's p."}, "notes": ["Our DFT code projects the states on free atoms' orbitals, made orthogonal by Löwdin's method, and our own script averages over energy, so counts and shares are approximate.", "A shell's centre is the mean energy of the middle 80% of its filled states, over all its element's atoms, and its marks are the means around their 10% and 90% points. Its count includes its share of the bonds, so a formally empty shell has one too.", "Energies are from the valence-band top, and states are counted down to −17 eV. A shell may have gaps between its marks, so its centre is a mean and needn't be a level. Weight in a distant band can pull a mark far out, and the centre too.", "The shares of the highest filled and the lowest empty state are means over any states that are degenerate with them. Those within 0.3 eV can differ, since a flatter band nearby can outweigh that state.", "The rest of the states lies in shells that aren't named, such as most elements' outer s, or in no orbital, as between the atoms. Most metals' empty p shells aren't projected on, so their neighbours' counts and shares take in part of that weight.", "These states are calculated without spin–orbit coupling, which would split Rb 4p and Tl 6p.", "The remaining notes are on the crystal's structure and ground state.", "The gap in r²SCAN+rVV10 is typically 20 to 30% too narrow, by our tests."], "values": {"filled_shells": {"Rb 4p": {"electrons_per_atom": 6.0, "centre_eV": -11.23, "lower_mark_eV": -11.6, "upper_mark_eV": -10.8}, "Tl 6s": {"electrons_per_atom": 1.7, "centre_eV": -4.74, "lower_mark_eV": -6.2, "upper_mark_eV": -0.7}, "Tl 6p": {"electrons_per_atom": 1.3, "centre_eV": null, "lower_mark_eV": null, "upper_mark_eV": -0.6}, "S 3p": {"electrons_per_atom": 4.9, "centre_eV": -1.58, "lower_mark_eV": -4.1, "upper_mark_eV": -0.5}}, "shares_within_0.3_eV_of_the_valence_band_top_percent": {"S 3p": 70, "Tl 6s": 14, "Tl 6p": 11, "the rest": 4}, "shares_within_0.3_eV_of_the_conduction_band_bottom_percent": {"Tl 6p": 64, "Tl 6s": 5, "S 3p": 4, "the rest": 27}, "shares_of_the_highest_filled_state_percent": {"S 3p": 75, "Tl 6s": 14, "Tl 6p": 8, "the rest": 3}, "shares_of_the_lowest_empty_state_percent": {"Tl 6p": 64, "Tl 6s": 7, "S 3p": 2, "the rest": 27}}, "structure": {"cell": {"a": 7.708, "b": 4.077, "c": 12.315}, "sites": [["Rb", "4c", 0.0374, 0.25, 0.21], ["Tl", "4c", 0.2967, 0.25, 0.9583], ["S", "4c", 0.1514, 0.25, 0.6137]], "relaxed_in": "r²SCAN+rVV10", "starting_structure": "a calculated one from the Open Quantum Materials Database"}, "ground_state": {"method": "r²SCAN+rVV10", "program": "our DFT code", "energy_above_hull_meV_per_atom": 0, "magnetic_order": "none"}, "notes_on_the_results": {"notes": ["Part of Tl 6p lies far down, among the s bands, which pull its lower mark down to −11.9 eV, and can pull its centre too, which comes out at −3.13 eV, so neither is given as a value.", "The highest energy at which Rb 4p holds most of the states is −11.02 eV, and the next band begins 0.05 eV above that."]}, "run_times": {"this_property": ["Our DFT code, r²SCAN+rVV10 single point with density of states (12 atoms, 72 k-points, 560-point k-mesh for the density of states): 47 s on 16 vCPUs (Intel Xeon)."]}}